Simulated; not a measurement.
{"formula": "BaSnSi3O9", "space_group": "P-6c2", "property": "vacancy", "of": {"defect": "Sn vacancy", "charge": 0}, "method": {"name": "r²SCAN supercell, relaxed in a fixed cell", "program": "dft", "known_error": "In 25 pure metals the vacancy's energy was 0.3 eV from the measured one on average and up to 1.1 eV off, and five vacancies other than O's in compounds with a gap were 0.2 to 1.1 eV too low; no alloy or metallic compound was checked, and of magnetic compounds only two oxides, whose O vacancies were 0.3 and 0.9 eV too high."}, "notes": ["Those differ slightly, which adds to the error of any difference between the runs, and can by itself fail a check.", "Only the neutral defect was calculated, though in a crystal with a gap a charged one may cost less.", "The values leave out spin–orbit coupling.", "The remaining notes are on the crystal's structure and ground state.", "The gap in r²SCAN is typically 20 to 30% too narrow, by our tests."], "structure": {"cell": {"a": 6.753, "c": 9.888}, "sites": [["Ba", "2a", 0, 0, 0], ["Sn", "2c", "1/3", "2/3", 0], ["Si", "6k", 0.4479, 0.0503, 0.25], ["O", "6k", 0.4173, 0.2774, 0.25], ["O", "12l", 0.0873, 0.41, 0.1144]], "relaxed_in": "r²SCAN", "starting_structure": "a measured one from the Crystallography Open Database"}, "values": {"formation_energy_with_its_atom_put_in_its_element_eV": null, "element_as": null, "change_of_net_moment_muB": null}, "ground_state": {"method": "r²SCAN", "program": "dft", "energy_above_hull_meV_per_atom": 0, "magnetic_order": "none"}, "notes_on_the_results": {"notes": ["Its energy isn't settled. Of the 48 atoms over 5.2 Å away, it moves 1 by more than the 0.5 Å that is allowed. The largest such move is Ba's 0.78 Å, so the supercell may be too small for it, or the crystal unstable. In a supercell of 84 atoms that repeats every 11.7 Å, the calculation gave 13.59 eV for the vacancy, against grey Sn (space group Fd-3m). The cell's net moment changed by 2.00 μB. A lone vacancy's energy in this crystal may be very different, so nothing here counts as a value. A learned potential (PET-OMat) gave DFT its first guess. Six further starting structures for DFT had a new bond or two between the vacancy's anions, or one anion moved into the empty site. Those gave no clearly lower form."]}, "run_times": {"this_property": ["The learned potential PET-OMat, relaxations of a supercell with a vacancy (83 atoms, 1 defect position): 2.7 min on 16 vCPUs (AMD EPYC).", "r²SCAN relaxation in a fixed cell, 14 runs (83 atoms, 9 k-points): from 38 s (8 steps) to 2.9 min (spin-polarised, 14 steps) on 16 vCPUs, summing to 23 min.", "r²SCAN single point, 24 runs (83 atoms, 9 k-points, spin-polarised): 41 s to 1.7 min each on 16 vCPUs, summing to 25 min.", "r²SCAN single point, 2 runs (28 atoms): 16 s (3×3×3 k-mesh) and 19 s (48 k-points) on 4 vCPUs (AMD EPYC).", "r²SCAN single point, 2 runs (83 atoms, 9 k-points, spin-polarised): 2.7 to 3.2 min each on 16 vCPUs (AMD EPYC).", "r²SCAN single point, 5 runs (83 atoms, spin-polarised): from 39 s (9 k-points) to 98 s (16 k-points) on 16 vCPUs (AMD EPYC), summing to 5.6 min.", "r²SCAN relaxation in a fixed cell, 2 runs (9 k-points): 62 s (84 atoms, 13 steps) and 71 s (83 atoms, 12 steps) on 16 vCPUs (AMD EPYC).", "Together these used 17 vCPU-hours.", "Its runs, timed or not, include those on the perfect crystal, but not any shared ones behind its element's energy."]}}